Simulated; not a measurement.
{"property": "hyperfine couplings of a paramagnetic defect, as ESR and ENDOR would see them", "host": "α-quartz SiO₂", "formula": "SiO2", "defect": "an interstitial O", "symbol": "O_i", "charge": -1, "spin_S": "1/2", "method": "Every coupling is calculated by DFT, and not measured, in the plane-wave PAW program VASP 6.6.1 (a patched build), with the tensors as in Szász, Hornos, Marsman and Gali (Phys. Rev. B 88, 075202). Each is under its method's name: the screened hybrid HSE06; DD-PBE0, an unscreened hybrid with a share of 1/ε∞ = 0.417 of exact exchange (with ε∞ from r²SCAN in our DFT code); the meta-GGA r²SCAN; or the GGA PBEsol. With less exact exchange a trapped carrier tends to spread further. The cell has 144 sites, on r²SCAN's lattice from our DFT code, with the Γ point alone, a cutoff of 400 eV and the PAW files O and Si_GW. The starting structure and the spin came from an earlier search over sites, shapes and spins, in r²SCAN and HSE06 in our DFT code. HSE06 relaxed it at that spin, aiming at forces under 0.05 eV/Å. Each method was then made self-consistent at that one structure and spin, from HSE06's orbitals. The contact term includes VASP's perturbative term for the core's polarisation at O, which VASP finds with a GGA's potential in every method. It leaves out the frozen core's polarisation at Si. The calculation is scalar-relativistic, with no spin–orbit coupling, and so has no g shift and no orbital term. It has no vibrations either. Nuclear spins, moments and abundances are from EasySpin's table, after Stone (IAEA INDC(NDS)-0658 and 0650).", "lab_check": "For nuclei other than transition-metal guests' own, the method passed its check against 73 measured couplings of 45 centres: HSE06's median error in a coupling's size was 7%, with 65 within 30%. DD-PBE0's was 7%, r²SCAN's 10% and PBEsol's 19%. HSE06's median error in 16 measured quadrupole couplings' sizes was 8%, and 58 of 71 centres had the point group of their source's model. Signs weren't checked, and many of the measured values were read from abstracts or from others' tables. Another 8 measured centres have no finished calculation.", "known_error": "In tests in HSE06 on a few centres, the largest coupling of the atom with the most spin changed by up to 7% in a cell twice as large (5 centres, in SiC, AlN, Si₃N₄ and HfO₂), by up to 3% with a higher cutoff and finer grids (9 centres), and by under 1% when relaxed further (10). In the first two of those tests, weaker couplings changed by up to 11% and 6%. All of those were at the Γ point. For five more centres in smaller cells of InGaZnO₄, In₂O₃ and ZnO, three of them at a mean-value point, the higher cutoff and finer grids changed none by over 4%. In narrower gaps the spin reaches further, and the errors are larger: for Se⁺ in Si, in PBEsol, 512 sites on a mesh changed the nearest Si's coupling by about 20%, and a weaker one by over a factor of two. Each PAW file was tested on a few small radicals or free ions, against all-electron X2C in PySCF in the same functional, with the coupling's operator by our own code. Each isotope below has VASP's error in a for the worst test with s-like spin, and for the worst with pure p or d spin, whose a comes from polarisation alone, where there was such a test. Those errors are percentages of the all-electron HSE06 value, and a positive one lies on the side away from zero. With p or d spin, much of r²SCAN's and PBEsol's difference from HSE06 in a is this error in the core's treatment, so b and the atoms' spins compare the functionals more fairly. The field gradients weren't tested in that way. Quadrupole couplings of B, Zn, Ga, Ge and In may be somewhat off. Searching 61 defects again, with three times the random moves, found a lower state at 7 of their 183 stable charges (4%).", "definitions": "Couplings are for H = S·A·I, with the state's whole spin S, and include the sign of the isotope's magnetic moment. The isotropic part a is the contact term. The axial part b is half of the dipolar principal value of largest size, so an axial tensor has a + 2b along its axis and a − b across it. At g = 2, 28.0 MHz splits a line by 1 mT. Vzz is the electric field gradient's principal value of largest size, and η is |Vxx − Vyy|/|Vzz|. In the methods other than HSE06, b and Vzz are from the principal values whose axes lie nearest to HSE06's. An atom's spin is the net spin, in electrons, of all the space that is nearer to it than to any other atom, so a vacancy's is shared among its neighbours. The parts by angular momentum are those within its PAW sphere, which misses much of a diffuse orbital and can take in some of a neighbour's. Places are in Å from the defect's middle. They and the axes are in the Cartesian frame of the primitive cell below. A small v is a vacancy.", "structure_in_HSE06": {"in_words": "One O lies between the sites, with 2 Si at 1.70 to 1.82 Å and 1 O at 1.98 Å.", "atoms_as_element_x_y_z_spin": ["O 0.78 0.03 -0.61 0.54", "Si -0.75 0.64 -1.06 -0.01", "Si 0.43 -1.21 0.69 -0.01", "O -0.78 -0.03 0.61 0.46"]}, "spin_on_all_atoms_by_element": {"HSE06": {"O": 1.03, "Si": -0.03}, "DD-PBE0": {"O": 1.04, "Si": -0.04}, "r²SCAN": {"O": 1.02, "Si": -0.03}, "PBEsol": {"O": 1.01, "Si": -0.01}}, "isotopes": {"¹⁷O": {"I": "5/2", "γ/2π_MHz/T": -5.774, "Q_barn": -0.0256, "natural_abundance_percent": 0.038, "tests_on_radicals": {"with s-like spin": {"all_electron_a_in_HSE06_MHz": -275, "VASP's_error_percent": {"HSE06": 3, "r²SCAN": 15, "PBEsol": 6}}, "with pure p spin": {"all_electron_a_in_HSE06_MHz": -58.8, "VASP's_error_percent": {"HSE06": 5, "r²SCAN": 69, "PBEsol": 19}}, "VASP's_error_in_b_in_HSE06_percent": 2}}, "²⁹Si": {"I": "1/2", "γ/2π_MHz/T": -8.465, "natural_abundance_percent": 4.6832, "tests_on_radicals": {"with s-like spin": {"all_electron_a_in_HSE06_MHz": -416, "VASP's_error_percent": {"HSE06": 1, "r²SCAN": -5, "PBEsol": 2}}, "with pure p spin": {"all_electron_a_in_HSE06_MHz": -145, "VASP's_error_percent": {"HSE06": 3, "r²SCAN": -15, "PBEsol": 8}}, "VASP's_error_in_b_in_HSE06_percent": -1}}}, "about_the_shells": "No symmetry was imposed on the runs. The approximate point group has those of the crystal's operations that keep the nearby atoms within 0.07 Å (0.2 Å in a flexible network, if its bonds match), and the main spins and their couplings within 15%, in HSE06 or on a mesh if one was run. Spins and tensors are averaged over it, since the supercell and its k-point often have less symmetry than the defect. Where they split like nuclei by more than that, the group found is too low. A shell is the nuclei of one element that lie about as far from the defect's middle and whose principal values match within about 5% of the largest, by symmetry or by chance. Its values are their mean, and its place, neighbours and axis are those of one of them. Only the defect's own atoms, those with the most spin and the most strongly coupled are given, and none that lies nearly as close to the defect's image in the next cell. The values are for one frozen structure, whose spin can be gathered on fewer atoms than ESR finds. A real centre that hops or tunnels between like distortions shows their average, and one on another of the host's sites may differ.", "approximate_point_group": "C1", "shells": [{"nucleus": "¹⁷O", "count": 1, "role": "the defect's own and the one with the most spin in HSE06", "place_Å": "0.78 0.03 -0.61", "neighbours": "2 Si at 1.70 to 1.82 Å", "spin_on_each_atom": {"HSE06": 0.541, "DD-PBE0": 0.561, "r²SCAN": 0.532, "PBEsol": 0.512}, "spin_in_its_sphere_in_HSE06": {"s": 0.006, "p": 0.47}, "isotropic_a_MHz": {"HSE06": -15.3, "DD-PBE0": -20.2, "r²SCAN": -50.4}, "core's_part_of_a_in_HSE06_MHz": 78.9, "axial_b_MHz": {"HSE06": -92.0, "DD-PBE0": -95.9, "r²SCAN": -90.5, "PBEsol": -84.3}, "principal_values_in_HSE06_MHz": [-199, 77.0, 76.3], "axis_of_b_in_HSE06": "-0.66 0.10 0.74", "quadrupole_coupling_eQVzz/h_MHz": {"HSE06": -7.66, "DD-PBE0": -8.21, "r²SCAN": -7.37, "PBEsol": -6.69}, "η_in_HSE06": 0.9}, {"nucleus": "¹⁷O", "count": 1, "role": "the defect's own", "place_Å": "-0.78 -0.03 0.61", "from_the_nearest_atom_with_the_most_spin_Å": 1.98, "neighbours": "2 Si at 1.69 to 1.80 Å", "spin_on_each_atom": {"HSE06": 0.464, "DD-PBE0": 0.463, "r²SCAN": 0.464, "PBEsol": 0.457}, "spin_in_its_sphere_in_HSE06": {"s": 0.006, "p": 0.407}, "isotropic_a_MHz": {"HSE06": -16.5, "DD-PBE0": -22.1, "r²SCAN": -46.3}, "core's_part_of_a_in_HSE06_MHz": 69.0, "axial_b_MHz": {"HSE06": -80.7, "DD-PBE0": -81.4, "r²SCAN": -80.5, "PBEsol": -76.5}, "principal_values_in_HSE06_MHz": [-178, 64.3, 63.9], "axis_of_b_in_HSE06": "0.83 0.21 -0.51", "quadrupole_coupling_eQVzz/h_MHz": {"HSE06": 6.21, "DD-PBE0": 6.32, "r²SCAN": 6.0, "PBEsol": 5.78}, "η_in_HSE06": 0.99}, {"nucleus": "²⁹Si", "count": 1, "place_Å": "0.43 -1.21 0.69", "from_the_nearest_atom_with_the_most_spin_Å": 1.82, "neighbours": "5 O at 1.65 to 1.82 Å", "spin_on_each_atom": {"HSE06": -0.012, "DD-PBE0": -0.017, "r²SCAN": -0.011, "PBEsol": -0.006}, "spin_in_its_sphere_in_HSE06": {"s": -0.006, "p": -0.006, "d": 0.001}, "isotropic_a_MHz": {"HSE06": 54.3, "DD-PBE0": 66.6, "r²SCAN": 47.0, "PBEsol": 36.3}, "axial_b_MHz": {"HSE06": -2.04, "DD-PBE0": -2.28, "r²SCAN": -1.92, "PBEsol": -1.69}, "principal_values_in_HSE06_MHz": [57.1, 55.5, 50.2], "axis_of_b_in_HSE06": "0.73 -0.10 -0.68"}, {"nucleus": "²⁹Si", "count": 1, "place_Å": "-0.75 0.64 -1.06", "from_the_nearest_atom_with_the_most_spin_Å": 1.7, "neighbours": "5 O at 1.64 to 1.80 Å", "spin_on_each_atom": {"HSE06": -0.014, "DD-PBE0": -0.018, "r²SCAN": -0.013, "PBEsol": -0.008}, "spin_in_its_sphere_in_HSE06": {"s": -0.006, "p": -0.007, "d": 0.001}, "isotropic_a_MHz": {"HSE06": 51.9, "DD-PBE0": 63.2, "r²SCAN": 45.4, "PBEsol": 35.3}, "axial_b_MHz": {"HSE06": -1.77, "DD-PBE0": -2.03, "r²SCAN": -1.62, "PBEsol": -1.31}, "principal_values_in_HSE06_MHz": [54.9, 52.4, 48.3], "axis_of_b_in_HSE06": "0.89 0.05 -0.46"}, {"nucleus": "¹⁷O", "count": 1, "place_Å": "-2.93 -1.27 1.49", "from_the_nearest_atom_with_the_most_spin_Å": 4.45, "neighbours": "2 Si at 1.59 to 1.62 Å", "spin_on_each_atom": {"HSE06": 0.012, "DD-PBE0": 0.01, "r²SCAN": 0.015, "PBEsol": 0.019}, "spin_in_its_sphere_in_HSE06": {"s": 0.001, "p": 0.009}, "isotropic_a_MHz": {"HSE06": -8.3, "DD-PBE0": -7.63, "r²SCAN": -10.4, "PBEsol": -9.66}, "core's_part_of_a_in_HSE06_MHz": 1.49, "axial_b_MHz": {"HSE06": -2.23, "DD-PBE0": -1.9, "r²SCAN": -2.73, "PBEsol": -3.07}, "principal_values_in_HSE06_MHz": [-12.8, -6.11, -6.04], "axis_of_b_in_HSE06": "0.69 0.60 -0.41", "quadrupole_coupling_eQVzz/h_MHz": {"HSE06": -5.92, "DD-PBE0": -6.03, "r²SCAN": -5.65, "PBEsol": -5.57}, "η_in_HSE06": 0.04}, {"nucleus": "¹⁷O", "count": 1, "place_Å": "3.19 -0.44 -1.80", "from_the_nearest_atom_with_the_most_spin_Å": 2.73, "neighbours": "2 Si at 1.60 Å", "spin_on_each_atom": {"HSE06": 0.01, "DD-PBE0": 0.008, "r²SCAN": 0.012, "PBEsol": 0.014}, "spin_in_its_sphere_in_HSE06": {"s": 0.001, "p": 0.007}, "isotropic_a_MHz": {"HSE06": -6.71, "DD-PBE0": -6.35, "r²SCAN": -8.63, "PBEsol": -7.76}, "core's_part_of_a_in_HSE06_MHz": 1.11, "axial_b_MHz": {"HSE06": -1.77, "DD-PBE0": -1.59, "r²SCAN": -2.14, "PBEsol": -2.28}, "principal_values_in_HSE06_MHz": [-10.2, -4.97, -4.92], "axis_of_b_in_HSE06": "0.92 -0.15 -0.37", "quadrupole_coupling_eQVzz/h_MHz": {"HSE06": -5.66, "DD-PBE0": -5.76, "r²SCAN": -5.4, "PBEsol": -5.35}, "η_in_HSE06": 0.05}], "agreement_between_methods": {"about": "Each is against HSE06. The overlap is 1 − Σ|s − s′|/Σ(|s| + |s′|) over all atoms, and is 1 where their spins are the same. The counts and the mean are over the shells above that have a principal value of 5 MHz or more in HSE06, and the mean is of the changes' sizes, in the principal value whose axis lies nearest to that of HSE06's largest.", "DD-PBE0": {"overlap_of_the_atoms'_spins": 0.98, "shells_with_the_same_sign_of_a": "6 of 6", "same_strongest_shell": true, "mean_change_in_the_largest_principal_value_percent": 12}, "r²SCAN": {"overlap_of_the_atoms'_spins": 0.99, "shells_with_the_same_sign_of_a": "6 of 6", "same_strongest_shell": true, "mean_change_in_the_largest_principal_value_percent": 18}, "PBEsol": {"overlap_of_the_atoms'_spins": 0.96, "shells_with_the_same_sign_of_a": "6 of 6", "same_strongest_shell": true, "mean_change_in_the_largest_principal_value_percent": 21}}, "host_crystal": {"space_group": "P3_221", "primitive_cell_Å": ["4.9192 0.0000 0.0000", "-2.4596 4.2602 0.0000", "0.0000 0.0000 5.4160"], "supercell_matrix": [[-2, 1, 0], [-2, -3, 0], [2, 1, 2]], "nearest_image_Å": 13}, "run_times": ["a rough start in PBEsol or PBEsol+U, an HSE06 relaxation, and the couplings in HSE06 and then in the three other methods, in VASP (145 atoms): 4,523 s on 16 vCPUs (AMD EPYC)."]}